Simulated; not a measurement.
{"formula": "ZnNi2SbO6", "space_group": "R3", "property": "electric field gradients and quadrupole couplings", "method": {"name": "r²SCAN+U (U = 2.4 eV on Ni)", "program": "our DFT code", "known_error": "In our tests on 74 crystals, none a known magnet or with a U, 83 quadrupole couplings lay typically 10% from the measured ones, but small ones can be far off, and in four salts with nearly degenerate d orbitals Fe's Mössbauer splittings were mostly 1.6 to 3 times too large."}, "notes": ["The gradients are for atoms at rest. Vzz is the tensor's principal value of largest size. A coupling is the size of eQVzz/h, for the isotope's tabulated quadrupole moment Q (Stone, IAEA, INDC(NDS)-0833, 2021). A site's number counts its element's sites in the structure's order.", "Spin–orbit coupling is left out, which can move the gradients at and beside Sb. In our tests it moved some heavy elements' by next to nothing, and Bi's in Bi₂Se₃ by over half.", "The remaining notes are on the crystal's structure and ground state.", "r²SCAN+U can choose the wrong magnetic order, or give one to a crystal that really has none."], "caution": "Some of these results are doubtful; see the notes after them.", "values": {"sites": {"Zn": {"Vzz_1e21_V_per_m2": 3.59, "asymmetry": 0.2, "isotope": "67Zn", "quadrupole_coupling_size_MHz": 10.6, "highest_NQR_line_MHz": 3.15}, "Ni1": {"Vzz_1e21_V_per_m2": -5.28, "asymmetry": 0.12, "isotope": "61Ni", "quadrupole_coupling_size_MHz": 20.7, "highest_NQR_line_MHz": 10.4}, "Ni2": {"Vzz_1e21_V_per_m2": -2.16, "asymmetry": 0.11, "isotope": "61Ni", "quadrupole_coupling_size_MHz": 8.46, "highest_NQR_line_MHz": 4.24}, "Sb": {"Vzz_1e21_V_per_m2": 5.22, "asymmetry": 0.38, "Vzz_axis": "at 82° to its shortest bond (to O)", "isotope": "121Sb", "quadrupole_coupling_size_MHz": 68.5, "highest_NQR_line_MHz": 20.0}, "O1": {"Vzz_1e21_V_per_m2": -10.1, "asymmetry": 0.24, "isotope": "17O", "quadrupole_coupling_size_MHz": 6.26, "highest_NQR_line_MHz": 1.86}, "O2": {"Vzz_1e21_V_per_m2": -8.02, "asymmetry": 0.36, "isotope": "17O", "quadrupole_coupling_size_MHz": 4.97, "highest_NQR_line_MHz": 1.45}}}, "structure": {"cell": {"a": 5.093, "c": 13.876}, "sites": [["Zn", "3a", 0, 0, 0], ["Ni", "3a", 0, 0, 0.2093], ["Ni", "3a", 0, 0, 0.7196], ["Sb", "3a", 0, 0, 0.5176], ["O", "9b", 0.0059, 0.3089, 0.1194], ["O", "9b", 0.0427, 0.6869, 0.2799]], "relaxed_in": "r²SCAN+U (U = 2.4 eV on Ni)", "starting_structure": "a calculated one from the Alexandria database"}, "ground_state": {"method": "r²SCAN+U", "program": "our DFT code", "energy_above_hull_meV_per_atom": 63, "magnetic_order": "ferromagnetic", "kind_of_order_is_decided_in_this_method": false}, "notes_on_the_results": {"notes": ["By Löwdin's projections, Sb's p orbital along the axis of Vzz holds 0.60 electrons, and the two across it 0.60 each on average. These counts move charge from anions to cations, so they compare only between sites with like neighbours, and to about 0.03 electron. In our tests an imbalance of under 0.2 electron followed the gradient poorly.", "The gradient at Ni1 and Ni2 is less sure than the known error says. In our repeats of gradients over 0.3 × 10²¹ V/m² that passed our other checks, our DFT code's and VASP's sizes differed by over a quarter at 17 of 48 sites of Ni and 12 of 44 of Ir, against 4% of all others.", "At Zn, Ni1, Ni2, O1 and O2, a coarser mesh of k-points may change the gradient by up to a quarter, or by 0.04 × 10²¹ V/m² where it is small.", "The gradients are those of the magnetic state, whose order, uneven filling of the orbitals or slight distortion can give a site a gradient or an asymmetry that the structure's symmetry forbids. Where it makes a site's atoms differ, the largest is given. Vzz runs from −10.1 to +8.4 at O1 and from −8.02 to −5.05 at O2. An NQR line leaves out the hyperfine field of that order, which would split it.", "The remaining notes are on the crystal's structure and ground state.", "The magnetic order is undecided, since the lowest states are too close to rank with confidence.", "A distortion to a lower symmetry strains the crystal by up to 2.3% and shifts atoms by up to 0.07 Å, which is averaged out in the structure that is given.", "The electrons with a U may settle in several states, and this is the lowest that a search found in this cell.", "The crystal comes out as a metal with its U, which suits insulators: a U favours moments, and an order of charges or orbitals that would open a gap can be missed."]}, "run_times": {"this_property": ["Our DFT code, r²SCAN+U single point with electric field gradients, 2 runs (20 atoms, spin-polarised): 4.3 min (420 k-points) and 8.7 min (972 k-points) on 16 vCPUs (AMD EPYC).", "Our DFT code, r²SCAN+U single point (20 atoms, 420 k-points, spin-polarised): 5.5 min on 16 vCPUs (AMD EPYC).", "Together these used 4.9 vCPU-hours."]}}